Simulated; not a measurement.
{"formula": "LiY2AlO", "space_group": "P4/mmm", "property": "Bader charges", "method": {"name": "r²SCAN, with Bader's analysis of the density", "program": "our DFT code", "known_error": "In our tests on over 100 crystals, our DFT code's and VASP's mean charges of an element differed by 0.01 e in the median, and by about 0.3 e at most, in perchlorates, where our DFT code's match a calculation with all the electrons."}, "notes": ["A Bader charge is not an oxidation state: in a salt it's usually smaller, and in an alloy it also counts how the atoms share the space.", "Our own script averages the atoms' charges, and gives any maximum of the density on a bond between two like atoms of a non-metal or metalloid to those atoms.", "Electrons between the atoms, as in an electride, count as an atom's unless the density has a maximum there."], "values": {"mean_charges_e": {"Li": 0.86, "Y": 1.53, "Al": -2.32, "O": -1.61}, "mean_basin_volumes_Å3": {"Li": 3.5, "Y": 17.2, "Al": 39.9, "O": 15.2}}, "structure": {"cell": {"a": 4.764, "c": 4.095}, "sites": [["Li", "1a", 0, 0, 0], ["Y", "2e", 0, 0.5, 0.5], ["Al", "1c", 0.5, 0.5, 0], ["O", "1b", 0, 0, 0.5]], "relaxed_in": "r²SCAN", "starting_structure": "a calculated one from the Open Quantum Materials Database"}, "ground_state": {"method": "r²SCAN", "program": "our DFT code", "energy_above_hull_meV_per_atom": 0, "magnetic_order": "none"}, "run_times": {"this_property": ["Our DFT code, r²SCAN single point with Bader charges (5 atoms, 972 k-points): 10 s on 4 vCPUs (Intel Xeon)."]}}